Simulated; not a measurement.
{"formula": "Tl2U2SnSe6", "space_group": "C2/m", "property": "electric field gradients and quadrupole couplings", "method": {"name": "r²SCAN+rVV10", "program": "dft", "known_error": "In our tests on 74 crystals, none a known magnet or with a U, 83 quadrupole couplings lay typically 10% from the measured ones, but small ones can be far off, and in four salts with nearly degenerate d orbitals Fe's Mössbauer splittings were mostly 1.6 to 3 times too large."}, "notes": ["The gradients are for atoms at rest. Vzz is the tensor's principal value of largest size. A site's number counts its element's sites in the structure's order.", "Spin–orbit coupling is left out, which can move the gradients at and beside Tl, U and Sn. In our tests it moved some heavy elements' by next to nothing, and Bi's in Bi₂Se₃ by over half.", "We haven't compared a gradient at Tl with measurement, so the known error doesn't cover it.", "The gradients are those of the magnetic state, whose order, uneven filling of the orbitals or slight distortion can give a site a gradient or an asymmetry that the structure's symmetry forbids. Where it makes a site's atoms differ, the largest is given.", "The remaining notes are on the crystal's structure and ground state.", "A partly filled 5f shell has several states in r²SCAN, and a calculation can end in one that is up to 0.1 eV per atom above the lowest, with another gap and another ranking of the magnetic orders.", "The ground state's moments on uranium are the spins alone, without the orbital moments that spin–orbit coupling brings. The real moments on uranium, and their order, may be quite different, or they may vanish.", "r²SCAN puts the filled 5f levels of uranium too high and the empty ones too low, which can close a gap.", "The ground state's band edges weren't searched for again with spin–orbit coupling, so its gap with that may be too wide. The ground state's two gaps alone don't show whether spin–orbit coupling has inverted the bands.", "r²SCAN+rVV10 can give a metal moments that are too large, or that the real one lacks, and can choose the wrong order."], "caution": "Some of these results are doubtful; see the notes after them.", "values": {"sites": {"Tl": {"Vzz_1e21_V_per_m2": -5.18, "asymmetry": 0.01}, "U": {"Vzz_1e21_V_per_m2": null}, "Sn": {"Vzz_1e21_V_per_m2": -1.72, "asymmetry": 0.1}, "Se1": {"Vzz_1e21_V_per_m2": 6.96, "asymmetry": 0.26, "Vzz_axis": "towards a neighbouring Sn"}, "Se2": {"Vzz_1e21_V_per_m2": 10.6, "asymmetry": 0.45, "Vzz_axis": "towards a neighbouring Sn"}}}, "structure": {"cell": {"a": 7.321, "b": 12.577, "c": 7.869, "beta": 106.76}, "sites": [["Tl", "4g", 0, 0.1597, 0], ["U", "4h", 0, 0.3334, 0.5], ["Sn", "2c", 0, 0, 0.5], ["Se", "4i", 0.2877, 0, 0.2942], ["Se", "8j", 0.2414, 0.1756, 0.7087]], "relaxed_in": "r²SCAN+rVV10", "starting_structure": "a calculated one from the Alexandria database"}, "ground_state": {"method": "r²SCAN+rVV10", "program": "dft", "energy_above_hull_meV_per_atom": 18, "magnetic_order": "antiferromagnetic", "kind_of_order_is_decided_in_this_method": false}, "notes_on_the_results": {"notes": ["In 10²¹ V/m², Vzz comes out as +4.84 (asymmetry 0.21) at U. That isn't given as a value, since the f shell may be partly filled, and this calculation can't be relied on for which of its orbitals are filled.", "By Löwdin's projections, Se1's p orbital along the axis of Vzz holds 1.47 electrons, and the two across it 1.49 each on average; Se2's p orbital along the axis of Vzz holds 1.43 electrons, and the two across it 1.51 each on average. These counts move charge from anions to cations, so they compare only between sites with like neighbours, and to about 0.03 electron. In our tests an imbalance of under 0.2 electron followed the gradient poorly.", "At Tl and Sn, a coarser mesh of k-points may change the gradient by up to a quarter, or by 0.04 × 10²¹ V/m² where it is small.", "The remaining notes are on the crystal's structure and ground state.", "The magnetic order is undecided, since the lowest states are too close to rank with confidence."]}, "run_times": {"this_property": ["r²SCAN+rVV10 single point with electric field gradients, 2 runs (22 atoms, spin-polarised): 5.6 min (147 k-points) and 11 min (288 k-points) on 16 vCPUs (Intel Xeon).", "r²SCAN+rVV10 single point (22 atoms, 147 k-points, spin-polarised): 5.3 min on 16 vCPUs (Intel Xeon).", "Together these used 5.9 vCPU-hours."]}}